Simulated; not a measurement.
{"formula": "K3CuF7", "space_group": "P4/mbm", "property": "magnetic ground state among collinear orders", "method": {"name": "r²SCAN", "program": "dft", "known_error": "On oxides and halides that come out as metals without a U in our tests, it told rightly whether a magnet has a net moment or is an antiferromagnet in 25 of 44, and gave moments to 32 of 38 that have no magnetic order. Its competing phases and elements may have used any of our builds. Put on one zero, their energies agreed within 0.13 meV per atom in nine of ten, but about one magnetic run in fifty ended in another state."}, "notes": ["The moments are spins alone, and a site's is that within a sphere whose radius is about 0.4 of its atom's shortest bond.", "A label such as F1 counts that element's sites, in the structure's order.", "Without a U, r²SCAN can turn an insulating oxide or halide with moments into a metal.", "r²SCAN can give a metal moments that are too large, or that the real one lacks, and can choose the wrong order."], "caution": "Some of these results are doubtful; see the notes after them.", "values": {"magnetic_order": "ferrimagnetic", "kind_of_order_is_decided_in_this_method": false, "net_moment_μB_per_formula_unit": 0.09, "magnetisation_T": 0.007, "site_moments_μB": {"Cu": [0.64, -0.64], "F1": 0.1, "F3": [0.13, -0.13]}, "spin_polarisation_at_fermi_level_percent": -44, "list_of_orders": [{"order": "the ground state's order (spins opposed in all of the Cu–Cu pairs at 5.38 Å and none at 5.70 Å)", "energy_meV_per_magnetic_atom": -1.4}, {"order": "parallel spins", "energy_meV_per_magnetic_atom": 0}, {"order": "spins opposed in all of the Cu–Cu pairs at 5.38 Å and all at 5.70 Å", "energy_meV_per_magnetic_atom": 2.1}, {"order": "spins opposed in half of the Cu–Cu pairs at 5.38 Å and all at 5.70 Å", "energy_meV_per_magnetic_atom": 3.3}]}, "structure": {"cell": {"a": 7.608, "c": 5.705}, "sites": [["K", "2a", 0, 0, 0], ["K", "4h", 0.1816, 0.6816, 0.5], ["Cu", "2d", 0, 0.5, 0], ["F", "2b", 0, 0, 0.5], ["F", "4g", 0.164, 0.664, 0], ["F", "8k", 0.3803, 0.8803, 0.2341]], "relaxed_in": "r²SCAN", "starting_structure": "a calculated one from the Alexandria database"}, "ground_state": {"method": "r²SCAN", "program": "dft", "energy_above_hull_meV_per_atom": 17}, "notes_on_the_results": {"notes": ["By their coarse meshes of k-points, the list's energies can be several meV off.", "The polarisation is averaged over about 0.1 eV, and is negative since it favours the minority spin.", "In a separate calculation of its elastic constants at 0 K, a strain lowered the structure's energy, so it came out mechanically unstable. These values are for it undistorted.", "The magnetic order is undecided, since the lowest states are too close to rank with confidence. One of them has a net moment of 1.0 μB per formula unit, and the values are for another. Spins are opposed in all of the Cu–Cu pairs at 5.38 Å and in none at 5.70 Å.", "This is the lowest state found from seven collinear starts. The list's distances and energies, per Cu, are from rougher runs with fewer k-points, on the structure relaxed from parallel spins. With the full k-points, and relaxed only where that promised a gain, this state lies 1.5 meV per Cu below parallel spins. Relaxing this order promised next to no gain, so its structure is the one to which the parallel start relaxed. The list leaves out further states, from +3.8 up.", "The ground state's Fermi level lies about 0.1 eV below a gap of about 0.7 eV, with 2 holes between them for every 22 atoms. It isn't a half-metal: the majority spin has a gap of 0.20 eV, but the bands that touch have opposite spins."]}}